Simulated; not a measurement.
{"formula": "Li2O2", "space_group": "P-6m2", "property": "dielectric response", "method": {"name": "r²SCAN perturbation theory, at 0 K", "program": "dft", "known_error": "In our tests against measurements, in r²SCAN, electronic permittivities of main-group and closed-shell compounds were typically 4% too high (65 crystals), and static ones under 20 were 4% off (85, mostly measured at room temperature)."}, "notes": ["The indices and the reflectance, at normal incidence, hold well below the gap and above the vibrations, and the polarisability is by Clausius and Mossotti's relation. A single permittivity is a mean over directions, and the single index and the reflectance follow from the mean electronic permittivity. The principal indices are listed lowest first, and the birefringence is their spread.", "Tensors have x along a and y in the plane of a and b, and a Born tensor is that of the atom at its site's listed position, with a row for each direction of the field. An element's sites are numbered in the structure's order.", "The listed frequencies are harmonic, at Γ and transverse, with each degenerate set given once. Stability away from Γ wasn't calculated.", "The static permittivity is for a cell that keeps its shape, so it leaves out any part from a piezoelectric strain.", "The remaining notes are on the crystal's structure and ground state.", "The gap in r²SCAN is typically 20 to 30% too narrow, by our tests."], "caution": "The crystal's structure or ground state is in some doubt; see the notes after the results.", "values": {"static_permittivity": 9.43, "electronic_permittivity": 2.74, "ionic_permittivity": 6.69, "refractive_index": 1.65, "principal_refractive_indices": [1.552, 1.552, 1.843], "birefringence": 0.291, "reflectance_below_the_gap": 0.061, "electronic_polarisability_Å3_per_formula_unit": 2.86, "static_permittivity_tensor": [[7.57, 0, 0], [0, 7.57, 0], [0, 0, 13.1]], "electronic_permittivity_tensor": [[2.41, 0, 0], [0, 2.41, 0], [0, 0, 3.4]], "born_charges_e": [{"site": "Li1", "mean": 0.9, "tensor": [[1.06, 0, 0], [0, 1.06, 0], [0, 0, 0.58]]}, {"site": "Li2", "mean": 1.15, "tensor": [[1.04, 0, 0], [0, 1.04, 0], [0, 0, 1.36]]}, {"site": "O", "mean": -1.03, "tensor": [[-1.05, 0, 0], [0, -1.05, 0], [0, 0, -0.97]]}], "infrared_active_frequencies_cm-1": [258, 285, 529, 535], "permittivity_that_each_adds": [3.24, 2.56, 0.01, 0.88], "other_optical_frequencies_cm-1": [251, 840], "highest_polar_longitudinal_frequency_cm-1": 715}, "measured": ["Measured on Li2O2 (P63/mmc): highest zone-centre phonon 790 cm⁻¹ (powder, Raman)."], "structure": {"cell": {"a": 3.096, "c": 3.94}, "sites": [["Li", "1a", 0, 0, 0], ["Li", "1d", "1/3", "2/3", 0.5], ["O", "2i", "2/3", "1/3", 0.1934]], "relaxed_in": "r²SCAN", "starting_structure": "a calculated one from the Alexandria database"}, "ground_state": {"method": "r²SCAN", "program": "dft", "energy_above_hull_meV_per_atom": 31, "magnetic_order": "none"}, "notes_on_the_results": {"notes": ["Of the 6.69 that the ions add to the mean permittivity, 3.24 comes from the vibration at 258 cm⁻¹ (kinetic energy 71% Li and 29% O), 2.56 from that at 285 cm⁻¹ (86% Li and 14% O) and 0.88 from that at 535 cm⁻¹ (84% Li and 16% O). The polar vibrations' mean frequency, weighted by what each adds and taken over inverse squares, is 283 cm⁻¹.", "The lowest optical vibration's kinetic energy is 100% O, and the highest one's 100% O.", "The remaining notes are on the crystal's structure and ground state.", "The crystal lies 31 meV per atom above another structure of this formula, one from the Materials Project in space group P6_3/mmc."]}, "run_times": {"this_property": ["r²SCAN DFPT Γ-point phonons, permittivity and Born charges with their ground state (4 atoms, 567 k-points, 800-point k-mesh for the field's response in a reduced basis): 30 s on 4 vCPUs (AMD EPYC)."]}}